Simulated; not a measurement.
{"reaction": "SiMe2F2 → SiMe2F + F", "what": "Loss of F from difluorodimethylsilane as a radical, in the gas", "ligands": {"Me": "methyl"}, "about": "Each species is calculated as one uncharged molecule in vacuum, in its lowest form found, whatever its form in a real solid, liquid or vapour. Molecules are chosen to fill series, and some have never been made.", "series": ["Loss of F from MMe2F2 as a radical, in the gas", "Loss of X from SiMe2X2 as a radical, in the gas", "Loss of F from SiF2Z2 as a radical, in the gas", "Loss of F from SiFₙMe₄₋ₙ as a radical, in the gas"], "method": {"program": "The DFT code, in Gaussian basis sets, with all electrons and scalar relativity (X2C).", "structures": "Shapes, conformers and spins were searched with the learned potential OrbMol-v2. The lowest few of each spin were then relaxed in PBE0-D3(BJ), which also gave the harmonic vibrations. That used x2c-TZVPPall on C and H, and the energies' basis on other atoms.", "energies": "Single points on those structures, each with a search for lower electronic states, in x2c-TZVPPall (quadruple zeta from K on) with added diffuse functions, and with no counterpoise correction. Open shells are unrestricted, and so is a singlet where that lowers it. Each species has the spin that is lowest in ωB97M-V, which is the main method. ωB97M(2) is a double hybrid.", "CCSD(T)": "On restricted Hartree–Fock orbitals, in x2c-TZVPPall, plus MP2's change on going to x2c-QZVPPall with added diffuse functions. Hf to Hg instead have cc-pwCVTZ-PP and cc-pwCVQZ-PP, with core potentials. The valence is correlated, with any shells just under it, and the rest is frozen. It isn't extrapolated to a complete basis.", "thermal_terms": "An ideal gas at 1 bar, of rigid rotors with PBE0-D3(BJ)'s unscaled harmonic vibrations. The entropy of modes under about 100 cm⁻¹ is damped by Grimme's formula. Only one conformer counts, so entropies and free energies of floppy molecules are rough. All the methods share these terms, and the spin–orbit shift.", "charges_and_bond_orders": "Intrinsic charges and spin populations come from the DFT code's own form of intrinsic atomic orbitals, and bond orders are Wiberg–Mayer indices in similar orbitals.", "spin_orbit_coupling": "Only degenerate radicals' first-order lowering is counted, from their PBE0 orbitals, or for a free atom from the DFT code's built-in PBE atom."}, "check_against_measurements": "On 36 measured main-group bond enthalpies (nearly all to H, halogens or alkyls, and none of them to Ga or In), ωB97M-V is off by a mean of 10 kJ/mol (3.1%), and passes the marks that were set beforehand. Its changes between like molecules are 18% off, and 40 of the 40 clear ones have the right sign. The other methods' mean errors are PBE0-D3(BJ) 4.7% on 39, r²SCAN-D4 5.4% on 39, ωB97M(2) 3.3%, CCSD(T) 3.3% on 38. Cases that the two ωB97M functionals were probably fitted to don't count for those.", "check_of_the_search": "Of 139 random reactions that were searched again, with 2.5 times the effort and other random starts, 0 of 263 species and 2 of 32 saddles came out over 4 kJ/mol lower. The largest fall in a barrier was 41 kJ/mol (13%). The reaction enthalpies moved by a mean of 0.1 kJ/mol (0.04%). That leaves out 1 whose repeat hadn't ended.", "products_less_reactants": {"enthalpy_at_298_K_kJ_per_mol": {"ωB97M-V": 684.3, "PBE0-D3(BJ)": 654.3, "r²SCAN-D4": 665.3, "ωB97M(2)": 679.4, "CCSD(T)": 683.0}, "agreement": "The 5 values agree on its sign. They span 30 kJ/mol, or 4% of ωB97M-V's.", "its_parts_kJ_per_mol": {"ωB97M-V electronic energy": 692.4, "spin–orbit shift": -1.7, "PBE0-D3(BJ) zero-point energy": -10.7, "heating to 298 K": 4.2}, "PBE0-D3(BJ)_entropy_at_298_K_J_per_mol_K": 151, "ωB97M-V_Gibbs_energy_at_1_bar_kJ_per_mol": {"298 K": 639, "500 K": 609, "700 K": 578}, "D3(BJ)_dispersion's_part_of_PBE0's_value_kJ_per_mol": 1.4}, "the_broken_bond_in_PBE0-D3(BJ)": {"ligand": "F", "distances_Å": {"Si–F": 1.597}, "bond_order": 0.67, "relaxed_force_constant_N_per_m": 517, "ligand's_intrinsic_charge_e": -0.56, "ligand's_Bader_charge_e": -0.86, "electronic_energy_to_part_the_unrelaxed_fragments_kJ_per_mol": 664, "their_relaxation_afterwards_kJ_per_mol": {"the rest": -3, "the ligand": 0}}, "ceilings_on_the_rate": {"method": "A rough ceiling, as no path was searched: the equilibrium constant, times the rate at which the two products would rejoin if every collision of hard spheres 5 Å across did so, and at most kT/h. A barrier to rejoining, a change of spin or the need to line up makes the real rate lower, perhaps by powers of ten. It's the forward rate alone, in the high-pressure limit, so a small molecule at a reactor's pressure can be far slower, and a surface far faster. The rates aren't checked against measurements, and an error of 10 kJ/mol changes one 8-fold at 300 °C. The methods share their entropies, whose error can be tenfold too, and isn't in the spread.", "200 °C": {"log10_of_the_rate_per_s": {"ωB97M-V": -57.7, "PBE0-D3(BJ)": -54.3, "r²SCAN-D4": -55.6, "ωB97M(2)": -57.1, "CCSD(T)": -57.5}, "spread_across_methods_in_powers_of_ten": 3.3, "in_ωB97M-V": {"set_by": "the products' parting", "ΔH_kJ_per_mol": 685, "log10_of_the_prefactor_of_exp(−ΔH/RT)_per_s": 18.0}}, "300 °C": {"log10_of_the_rate_per_s": {"ωB97M-V": -44.5, "PBE0-D3(BJ)": -41.8, "r²SCAN-D4": -42.8, "ωB97M(2)": -44.1, "CCSD(T)": -44.4}, "spread_across_methods_in_powers_of_ten": 2.7, "in_ωB97M-V": {"set_by": "the products' parting", "ΔH_kJ_per_mol": 686, "log10_of_the_prefactor_of_exp(−ΔH/RT)_per_s": 18.0}}, "400 °C": {"log10_of_the_rate_per_s": {"ωB97M-V": -35.2, "PBE0-D3(BJ)": -32.9, "r²SCAN-D4": -33.8, "ωB97M(2)": -34.9, "CCSD(T)": -35.1}, "spread_across_methods_in_powers_of_ten": 2.3, "in_ωB97M-V": {"set_by": "the products' parting", "ΔH_kJ_per_mol": 686, "log10_of_the_prefactor_of_exp(−ΔH/RT)_per_s": 18.0}}}, "species": [{"species": "SiMe2F2", "name": "difluorodimethylsilane", "formula": "C2H6F2Si", "spin": "singlet", "starts_relaxed": {"by the learned potential": 16, "by DFT, until clearly higher": 1}, "in_PBE0-D3(BJ)": {"bonds_to_the_centre": [{"ligand": "Me", "count": 2, "distances_Å": {"Si–C": 1.844}, "bond_order": 0.86, "relaxed_force_constant_N_per_m": 315, "ligand's_intrinsic_charge_e": -0.3}, {"ligand": "F", "count": 2, "distances_Å": {"Si–F": 1.597}, "bond_order": 0.67, "relaxed_force_constant_N_per_m": 517, "ligand's_intrinsic_charge_e": -0.56}], "angles_degrees": {"C–Si–C": [116], "C–Si–F": [109], "F–Si–F": [106]}, "centre's_charge_e": {"intrinsic": 1.73, "Bader": 3.1}, "dipole_moment_D": 2.39, "highest_filled_level_eV": -8.99, "orbital_gap_eV": 8.68, "zero_point_energy_kJ_per_mol": 209.3, "entropy_at_298_K_J_per_mol_K": 337, "strongest_harmonic_infrared_bands_[cm⁻¹,km/mol]": [[321, 51], [830, 171], [912, 194], [945, 209], [1289, 95]], "atoms_Å": "Si 0.000 0.000 0.000; C 0.256 0.069 -1.825; H -0.330 -0.702 -2.329; H 1.308 -0.089 -2.069; H -0.044 1.040 -2.223; C -1.732 0.249 0.581; H -2.108 1.227 0.274; H -2.394 -0.515 0.168; H -1.782 0.191 1.669; F 0.521 -1.411 0.536; F 0.933 1.098 0.689"}}, {"species": "SiMe2F", "name": "fluorodimethylsilicon", "formula": "C2H6FSi", "spin": "doublet", "⟨S²⟩_in_ωB97M-V": 0.751, "starts_relaxed": {"by the learned potential": 16, "by DFT, until clearly higher": 1}, "in_PBE0-D3(BJ)": {"bonds_to_the_centre": [{"ligand": "Me", "count": 2, "distances_Å": {"Si–C": 1.867}, "bond_order": 0.92, "relaxed_force_constant_N_per_m": 278, "ligand's_intrinsic_charge_e": -0.28}, {"ligand": "F", "count": 1, "distances_Å": {"Si–F": 1.615}, "bond_order": 0.69, "relaxed_force_constant_N_per_m": 470, "ligand's_intrinsic_charge_e": -0.56}], "angles_degrees": {"C–Si–C": [112], "C–Si–F": [107]}, "centre's_charge_e": {"intrinsic": 1.13, "Bader": 2.22}, "centre's_intrinsic_spin_population": 0.83, "dipole_moment_D": 1.9, "highest_filled_level_eV": -5.73, "orbital_gap_eV": 3.87, "zero_point_energy_kJ_per_mol": 198.6, "entropy_at_298_K_J_per_mol_K": 329, "strongest_harmonic_infrared_bands_[cm⁻¹,km/mol]": [[773, 19], [785, 86], [847, 64], [882, 138], [1262, 42]], "atoms_Å": "Si 0.000 0.000 0.000; C -0.462 -0.153 1.802; H -1.301 -0.837 1.940; H 0.384 -0.528 2.382; H -0.747 0.827 2.198; C 1.401 1.203 -0.276; H 1.125 2.189 0.110; H 1.636 1.301 -1.336; H 2.299 0.866 0.246; F -1.291 0.575 -0.782"}}, {"species": "F", "name": "fluorine atom", "formula": "F", "smiles": "[F]", "spin": "doublet", "⟨S²⟩_in_ωB97M-V": 0.752}], "run_times": ["search over shapes, conformers and spins, with the learned potential OrbMol-v2, 2 runs (10 to 11 atoms): 16 to 24 s each on 4 vCPUs (AMD EPYC).", "PBE0-D3(BJ) relaxations and vibrations, in the DFT code, 3 runs (1 to 11 atoms): 4 to 69 s each on 4 vCPUs (AMD EPYC).", "single points in four functionals, with PBE0's charges and bond orders, in the DFT code, 3 runs (1 to 11 atoms): 3 to 46 s each on 4 vCPUs (AMD EPYC).", "CCSD(T) in a triple-zeta basis, and MP2 in a quadruple-zeta one, in the DFT code, 2 runs (10 to 11 atoms): 63 to 68 s each on 8 vCPUs (AMD EPYC).", "CCSD(T) in a triple-zeta basis, and MP2 in a quadruple-zeta one, in the DFT code (1 atoms): 4 s on 4 vCPUs (AMD EPYC).", "PBE0-D3(BJ) single points of the two unrelaxed fragments, in the DFT code (10 atoms): 8 s on 4 vCPUs (AMD EPYC)."]}